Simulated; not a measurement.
{"formula": "Cu2MnSnTeSe3", "space_group": "Cm", "property": "band gap", "method": {"name": "HSE06, without phonons or spin–orbit coupling, but for the values that name the coupling", "program": "dft", "known_error": "In our tests on 44 magnetic insulators of 3d metals, HSE06 missed the measured gap, mostly an edge of absorption, by 0.7 eV on average, and was usually too wide."}, "notes": ["Whether the gap is direct is judged in the zone of the magnetic cell, which is twice as large as the crystal's primitive cell and folds its bands.", "HSE06 can hold up moments and open a false gap in a compound that is really a metal, as many with one d electron or a mixed valence are.", "That is with the moments along c, and is only an estimate, since a magnet's band edges may be other states in the two methods.", "The remaining notes are on the crystal's structure and ground state.", "r²SCAN+rVV10 can choose the wrong magnetic order, or give one to a crystal that really has none."], "caution": "The crystal's structure or ground state is in some doubt; see the notes after the results.", "structure": {"cell": {"a": 8.263, "b": 8.247, "c": 7.08, "beta": 125.23}, "sites": [["Cu", "4b", 0, 0.2373, 0], ["Mn", "2a", 0.5012, 0, 0.5307], ["Sn", "2a", 0.0159, 0, 0.5142], ["Te", "2a", 0.6082, 0, 0.2331], ["Se", "2a", 0.1284, 0, 0.241], ["Se", "4b", 0.1432, 0.2508, 0.7851]], "relaxed_in": "r²SCAN+rVV10", "starting_structure": "a calculated one from the Open Quantum Materials Database"}, "values": {"band_gap_eV": 0.83, "gap_type": "direct", "least_direct_gap_eV": 0.83, "band_gap_with_spin_orbit_eV": 0.79}, "ground_state": {"method": "r²SCAN+rVV10", "program": "dft", "energy_above_hull_meV_per_atom": 41, "band_gap_eV": 0.19, "band_gap_with_spin_orbit_eV": 0.15, "magnetic_order": "antiferromagnetic"}, "notes_on_the_results": {"notes": ["The gap with spin–orbit coupling is HSE06's, less the 0.04 eV that the coupling takes from the gap in r²SCAN+rVV10 on this structure.", "The coupling changes the ground state's gap, and its direct gaps on average, by so little that the bands are taken not to be inverted by it.", "The remaining notes are on the crystal's structure and ground state.", "The ground state's band edges weren't searched for again with spin–orbit coupling, so its gap with that may be too wide.", "Calculated moments can open a gap as narrow as this crystal's in one that is really a metal, as r²SCAN's do in TaSe₂, though a real gap may also be wider."]}, "run_times": {"this_property": ["HSE06 single point with band energies, 2 runs (16 atoms, 24 k-points, spin-polarised): 2.8 min (bands at 3 k-points) and 3.2 min (bands at 7 k-points) on 16 vCPUs (AMD EPYC).", "PBEsol+U single point, 2 runs (16 atoms, 8 k-points, spin-polarised): 19 to 22 s each on 4 vCPUs (AMD EPYC).", "PBEsol+U search for the lowest filling of the orbitals (16 atoms, 8 k-points, spin-polarised, light settings): 28 s on 4 vCPUs (AMD EPYC).", "HSE06 single point with band energies (16 atoms, 24 k-points, bands at 3 k-points, spin-polarised): 15 min on 16 vCPUs (AMD EPYC).", "Together these used 5.6 vCPU-hours."]}}